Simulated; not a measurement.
{"formula": "V2MoSe4S2", "space_group": "P3m1", "property": "spontaneous polarisation and its reversal", "method": {"name": "r²SCAN+rVV10, with a search for a non-polar structure from which the Berry phase could be followed, at 0 K", "program": "The DFT code, with our own scripts for that search", "known_error": "The error of these figures isn't known, since our tests against measurement counted no such run."}, "notes": ["References were sought only in the crystal's primitive cell. An antipolar order that needs a larger cell wasn't tried, and could lie far lower, even below the crystal.", "The remaining notes are on the crystal's structure and ground state.", "r²SCAN+rVV10 can choose the wrong magnetic order, or give one to a crystal that really has none."], "caution": "The crystal's structure or ground state is in some doubt; see the notes after the results.", "values": {"spontaneous_polarisation_μC_per_cm2": null, "switching_barrier_upper_bound_meV_per_atom": null, "polar_well_depth_upper_bound_meV_per_atom": null, "ideal_switching_field_upper_bound_MV_per_cm": null}, "structure": {"cell": {"a": 3.269, "c": 19.658}, "sites": [["V", "1a", 0, 0, 0], ["V", "1b", "1/3", "2/3", 0.33], ["Mo", "1a", 0, 0, 0.6508], ["Se", "1a", 0, 0, 0.2486], ["Se", "1a", 0, 0, 0.4112], ["Se", "1b", "1/3", "2/3", 0.0814], ["Se", "1b", "1/3", "2/3", 0.9187], ["S", "1b", "1/3", "2/3", 0.5731], ["S", "1b", "1/3", "2/3", 0.7284]], "relaxed_in": "r²SCAN+rVV10", "starting_structure": "a calculated one from the Alexandria database"}, "ground_state": {"method": "r²SCAN+rVV10", "program": "dft", "energy_above_hull_meV_per_atom": 35, "magnetic_order": "ferrimagnetic", "kind_of_order_is_decided_in_this_method": false}, "notes_on_the_results": {"notes": ["No polarisation or barrier is given. The reference is a non-polar structure halfway to the reversed crystal, but it came out with no gap, or one under 0.15 eV, which in a magnet may be a failing of the calculation. Each atom is taken straight to a nearby place of its kind in the reversed copy, so routes on which a group turns far, and most on which layers slide, aren't tried.", "Relaxed with its symmetry held, the reference has space group R-3m, and came out 78.9 meV per atom above the crystal.", "With its own axes and origin, it has a = 3.302 Å and c = 55.738 Å, with V at 6c (0, 0, 0.4427), Mo at 3a (0, 0, 0), Se at 6c (0, 0, 0.1955), Se at 6c (0, 0, 0.2525) and S at 6c (0, 0, 0.3603).", "This reference did relax, but we give no depth for the polar well where a calculation on its route failed or is in doubt.", "The remaining notes are on the crystal's structure and ground state.", "The magnetic order is undecided, since the lowest states are too close to rank with confidence. Its opposed V moments are equal, as in an antiferromagnet, and it counts as ferrimagnetic only because no symmetry relates their sites.", "The gap depends on the order: in r²SCAN+rVV10 and on the same k-points, another state, with a net moment of 2.0 μB per formula unit, has a gap that is 0.07 eV narrower.", "Calculated moments can open a gap as narrow as this crystal's in one that is really a metal, as r²SCAN's do in TaSe₂, though a real gap may also be wider."]}, "run_times": {"this_property": ["r²SCAN+rVV10 relaxation, 3 runs (9 atoms, spin-polarised): from 55 s (220 k-points, 6 steps) to 95 s (126 k-points, 12 steps) on 16 vCPUs (AMD EPYC), summing to 3.8 min."]}}